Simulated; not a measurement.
{"formula": "Li3Y2NpTe6", "space_group": "C2/m", "property": "a calculation that gave no result", "of": {"calculation": "an absorption spectrum", "settings": {"gap": "HSE06", "wavelength": 589, "thickness": 500}}, "method": {"name": "an absorption spectrum, for the crystal as relaxed in r²SCAN+rVV10", "program": "dft"}, "notes": ["The remaining notes are on the crystal's structure and ground state.", "A partly filled 5f shell has several states in r²SCAN, and a calculation can end in one that is up to 0.1 eV per atom above the lowest, with another gap and another ranking of the magnetic orders.", "The ground state's moments on neptunium are the spins alone, without the orbital moments that spin–orbit coupling brings. The real moments on neptunium, and their order, may be quite different, or they may vanish.", "With moments on an open 5f shell, the gap in r²SCAN+rVV10 was typically one to two thirds of HSE06's in our tests, both without spin–orbit coupling, which may narrow them.", "With spin–orbit coupling a gap in r²SCAN+rVV10 is usually too narrow, so it needn't be nearer the real one than the gap without.", "r²SCAN+rVV10 can choose the wrong magnetic order, or give one to a crystal that really has none."], "caution": "The crystal's structure or ground state is in some doubt; see the notes after the results.", "structure": {"cell": {"a": 7.565, "b": 13.072, "c": 7.457, "beta": 109.66}, "sites": [["Li", "2a", 0, 0, 0], ["Li", "4g", 0, 0.3329, 0], ["Y", "4h", 0, 0.1662, 0.5], ["Np", "2d", 0, 0.5, 0.5], ["Te", "4i", 0.2461, 0, 0.7578], ["Te", "8j", 0.2444, 0.1698, 0.2433]], "relaxed_in": "r²SCAN+rVV10", "starting_structure": "a calculated one from the Alexandria database"}, "ground_state": {"method": "r²SCAN+rVV10", "program": "dft", "energy_above_hull_meV_per_atom": 0, "magnetic_order": "ferromagnetic", "kind_of_order_is_decided_in_this_method": false}, "notes_on_the_results": {"notes": ["The electrons settled in another state when the spectrum was calculated.", "The remaining notes are on the crystal's structure and ground state.", "The magnetic order is undecided, since the lowest states are too close to rank with confidence.", "The gap depends on the order: in r²SCAN+rVV10 and on the same k-points, another state, with opposed spins and no net moment, has a gap that is 0.10 eV wider."]}, "run_times": {"this_calculation": ["r²SCAN+rVV10 single point with independent-particle optics (12 atoms, 168 k-points, 1 k-point for the optics, 42 empty bands, spin-polarised): 17 min on 16 vCPUs (Intel Xeon)."]}}